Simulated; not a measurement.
{"formula": "AgGaSe2", "space_group": "I-42d", "property": "the electronic and static permittivities, Born charges and optical vibrations at Γ", "method": {"name": "the dielectric response, starting from the crystal as relaxed in B3LYP", "program": "our DFT code", "as_run": ["Our DFT code calculated the response to a field and the vibrations at Γ by perturbation theory in B3LYP, for the relaxed crystal. The force constants come from a coarser k-mesh than usual, and are corrected by the change that r²SCAN shows between the two."], "in_general": "Perturbation theory gives the electronic permittivity and, except in most magnets, the Born charges. Where it can't take the ground state's functional, another stands in. Harmonic vibrations give the ions' part. Against measurements, r²SCAN's electronic permittivity was typically 5% off (HSE06's 2%), at worst 31% high or 66% low, and the top frequency 3%. Across 120 crystals, r²SCAN's static permittivity was typically 4% off below 20, and 21% above. Our DFT code gives the electrons' response and force constants. A repeat uses VASP. Our own scripts take slopes where runs give only forces or Berry phases, impose symmetry and sum rules, find the modes, and apply Gonze and Lee's formulas."}, "notes": ["Our DFT code calculated the response to a field and the vibrations at Γ by perturbation theory in B3LYP, for the relaxed crystal. The force constants come from a coarser k-mesh than usual, and are corrected by the change that r²SCAN shows between the two."], "caution": "Some of these results are doubtful; see the notes after them.", "values": {"electronic_permittivity": null, "static_permittivity": null, "refractive_index": null, "birefringence": null, "lowest_optical_vibration_at_Γ_in_cm⁻¹": null, "highest_vibration_at_Γ_without_the_longitudinal_shift_in_cm⁻¹": null, "highest_vibration_at_Γ_with_the_longitudinal_shift_in_cm⁻¹": null}, "structure": {"cell": {"a": 6.134, "c": 11.271}, "sites": [["Ag", "4a", 0, 0, 0], ["Ga", "4b", 0, 0, 0.5], ["Se", "8d", 0.2861, 0.25, 0.125]], "relaxed_in": "B3LYP", "starting_structure": "a measured one from the Crystallography Open Database"}, "notes_on_the_results": {"notes": ["This tool's values are printed only as calculated, and are too unsure to count as results. The response to a field didn't converge with the k-points of our usual mesh, nor with those of a finer one.", "Electronic permittivity ε∞, with the ions held: 7.09 in the plane of a and b and 7.00 along c, with a mean of 7.06. Well below the gap and above the vibrations, the mean gives a refractive index of 2.657, and the birefringence is 0.016, with the lower index for a field along c.", "Born charges in e, as means over directions: Ag +1.35 (principal values +1.12, +1.46 and +1.46), Ga +2.81, Se −2.08 (principal values −2.88, −1.87 and −1.48).", "Static permittivity, with the ions free and the cell held: 10.6 in the plane of a and b and 10.5 along c, with a mean of 10.6. Of the 3.50 that the ions add to the mean, 0.81 comes from the vibration at 221 cm⁻¹ (kinetic energy 57% Se and 43% Ga), 0.60 from that at 139 cm⁻¹ (74% Se, 14% Ag and 12% Ga) and 0.56 from that at 223 cm⁻¹ (61% Se and 39% Ga). The lowest vibration that adds 0.1 or more is at 79 cm⁻¹ (48% Ag, 29% Ga and 23% Se), and adds 0.30. The polar vibrations' mean frequency, weighted by what each adds and taken over inverse squares, is 147 cm⁻¹. That leaves out those under 79 cm⁻¹, which together add only 0.08.", "Optical vibrations at Γ, without the longitudinal shift, in cm⁻¹: 35* (×2), 55, 55*, 79* (×2), 123* (×2), 139*, 139* (×2), 142, 150, 162, 193, 220, 221* (×2), 223*, 227* (×2). Those marked * are infrared-active. The lowest one's kinetic energy is 70% Ag and 26% Se, and the highest one's 66% Ga and 34% Se. With the field that a long polar wave brings, the highest frequency in any direction is 253 cm⁻¹, and that vibration's kinetic energy is 58% Ga and 41% Se."], "on_the_method": {"caveats": ["This tool's values are printed only as calculated, and are too unsure to count as results."]}}, "run_times": {"this_calculation": ["Our DFT code, B3LYP DFPT Γ-point phonons with their ground state (8 atoms, 32 k-points): 8.7 min on 16 vCPUs (AMD EPYC).", "Our DFT code, r²SCAN DFPT Γ-point phonons with their ground state (8 atoms, 32 k-points): 6.1 min on 4 vCPUs (AMD EPYC).", "Our DFT code, r²SCAN DFPT Γ-point phonons with their ground state (8 atoms, 200 k-points): 2.8 min on 16 vCPUs (AMD EPYC).", "Our DFT code, B3LYP single point (8 atoms, 36 k-points): 46 s on 16 vCPUs (AMD EPYC).", "Our DFT code, B3LYP DFPT permittivity and Born charges with their ground state (8 atoms, 36 k-points): 11 min on 16 vCPUs (AMD EPYC).", "Our DFT code, B3LYP DFPT permittivity and Born charges with their ground state (8 atoms, 147 k-points): 12 min on 32 vCPUs (AMD EPYC).", "Our DFT code, r²SCAN DFPT permittivity and Born charges with their ground state (8 atoms, 36 k-points): 84 s on 4 vCPUs (AMD EPYC).", "Our DFT code, r²SCAN DFPT permittivity and Born charges with their ground state (8 atoms, 200 k-points, 800-point k-mesh for the field's response in a reduced basis): 4.2 min on 16 vCPUs (Intel Xeon).", "Our DFT code, r²SCAN DFPT permittivity and Born charges with their ground state (8 atoms, 800 k-points, 1,920-point k-mesh for the field's response in a reduced basis): 9.3 min on 32 vCPUs (AMD EPYC).", "Together these used 19 vCPU-hours."]}}